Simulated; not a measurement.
{"formula": "TlNpVCl6", "space_group": "P-31c", "property": "magnetic ground state among collinear orders", "method": {"name": "r²SCAN+U (U = 1 eV on Np and 1 eV on V)", "program": "dft", "known_error": "On oxides and halides with a U in our tests, it told rightly whether a magnet has a net moment or is an antiferromagnet in 158 of 184, missed measured ordered moments by 0.3 μB on average, and gave an order to 10 of 11 that really have none."}, "notes": ["The moments are spins alone, and a site's is that within a sphere whose radius is about 0.4 of its atom's shortest bond.", "The values with spin–orbit coupling rest on a further run, with no atom moved and the spins started along c. All the others leave it out. A small change in an actinide's spin doesn't show that the coupling matters little.", "The moments on neptunium are the spins alone, without the orbital moment, which opposes the spin and is usually as large or larger. The real moments on neptunium, and their order, may be quite different, or they may vanish.", "In our tests on five chlorides and bromides, the gap in r²SCAN with a U was up to 1.5 eV too narrow."], "caution": "Some of these results are doubtful; see the notes after them.", "structure": {"cell": {"a": 6.872, "c": 13.86}, "sites": [["Tl", "2b", 0, 0, 0], ["Np", "2c", "1/3", "2/3", 0.25], ["V", "2d", "2/3", "1/3", 0.25], ["Cl", "12i", 0.0279, 0.3783, 0.6443]], "relaxed_in": "r²SCAN+U (U = 1 eV on Np and 1 eV on V)", "starting_structure": "a calculated one from the Alexandria database"}, "values": {"magnetic_order": "antiferromagnetic", "kind_of_order_is_decided_in_this_method": false, "net_moment_μB_per_formula_unit": 0.0, "site_moments_μB": {"Np": [3.69, -3.69], "V": [2.5, -2.5]}, "with_spin_orbit": {"sizes_of_spin_moments_μB": {"Np": 3.57, "V": 2.5}}, "without_it_on_the_same_k_points": {"sizes_of_spin_moments_μB": {"Np": 3.69, "V": 2.5}}, "list_of_orders": [{"order": "the ground state's order (spins opposed in all of the Np–V pairs at 3.99 Å and none at 6.84 Å)", "energy_meV_per_magnetic_atom": -13.7}, {"order": "spins opposed in all of the Np–V pairs at 3.99 Å and half at 6.84 Å", "energy_meV_per_magnetic_atom": -13.7}, {"order": "Np opposed to V (spins opposed in all of the Np–V pairs at 3.99 Å and all at 6.84 Å)", "energy_meV_per_magnetic_atom": -13.6}, {"order": "spins opposed in 2/3 of the Np–V pairs at 3.99 Å and all at 6.84 Å", "energy_meV_per_magnetic_atom": -9.1}, {"order": "parallel spins", "energy_meV_per_magnetic_atom": 0}]}, "ground_state": {"method": "r²SCAN+U", "program": "dft", "energy_above_hull_meV_per_atom": 58}, "notes_on_the_results": {"notes": ["By their coarse meshes of k-points, the list's energies can be several meV off.", "The magnetic order is undecided, since the lowest states are too close to rank with confidence. One of them has a net moment of 1.0 μB per formula unit, and the values are for another. Spins are opposed in all of the Np–V pairs at 3.97 Å. The spins form alternating (100) layers, 2.0 to 4.0 Å apart.", "This is the lowest state found from 13 collinear starts. The list's distances and energies, per Np or V atom, are from rougher runs with fewer k-points, on the structure relaxed from parallel spins. With the two compared states relaxed and with the full k-points, this state lies 14.9 meV per Np or V atom below parallel spins. The gap depends on the order: in r²SCAN+U and on the same k-points, another state, with a net moment of 1.0 μB per formula unit, has a gap that is 0.05 eV narrower. The list leaves out further states, from −9.1 up.", "The electrons with a U may settle in several states, and this is the lowest that a search found in this cell."]}}